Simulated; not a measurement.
{"material": "amorphous SiO₂/largely crystalline HfO₂ with an oxide layer of Rb", "family": "dipole layers between amorphous silica and largely crystalline hafnia", "design": {"dopant": "Rb", "codopant": null, "share": 50}, "added_cations_1e14_per_cm2": {"Rb": 7.26}, "method": "Learned potentials made this structure. NEP89 quenched the two films, and PET-MAD relaxed them, and then, with every mass set to 25 u, melted the middle of the stack at 5000 K, held it at 3200 K for 4.5 ps, cooled it to 1400 K in 9 ps and then to 100 K, and relaxed it. r²SCAN at 500 eV (PAW, Γ point, dipole correction) then relaxed it for up to 12 steps, towards 0.12 eV/Å. Atoms tagged 0 stayed where the potentials put them, and those tagged 2 moved as one body. The undoped stacks' and crystalline oxides' values were calculated beforehand in the DFT code, with the same PAW files. A threshold shift is the vacuum step of a blank, which is the same stack with a layer of HfO₂, less this stack's.", "check_against_measurements": "This method missed its check: for six elements, differences between mean shifts were 0.32 V off, where 0.25 was allowed and predicting no change gives 0.44. That supports a large change's direction, and not its size. The other quantities are unchecked. No measured shift was compared for Rb.", "limits": "There is no silicon channel, gate metal or fixed charge, and the layer was put at the interface by hand. The potentials have no explicit long-range electrostatics. PET-MAD's energies favour large dipoles more than r²SCAN's do, so it probably exaggerates differences between layers. The slab's free faces can set its gap. The melt's height is fixed by an assumed volume for each oxide, which the added thickness mostly repeats.", "note": "This is one small glass. Its step scatters from glass to glass by 0.6 to 1.2 V, depending on the layer, so only the mean of many is a prediction. A state's shares are as the DFT code divides it among the atoms, and another division would give other shares.", "zero_of_the_shifts": "The blank only adds HfO₂ to HfO₂, which should shift nothing, yet its vacuum step lies 0.26 ± 0.05 V from that of the stack with no layer, for an unknown cause. So the zero of these shifts is unsure by about that much, and those from the blank were mostly more negative than the measured ones.", "threshold_shift_of_all_cells_V": {"mean": -2.166, "standard_error": 0.126, "cells": 112, "mean_from_the_stack_with_no_layer": -1.906}, "r2SCAN": {"vacuum_step_hafnia_less_silica_eV": 1.018, "slab_gap_eV": 2.408, "highest_filled_state_shares": {"O": 0.95, "Si": 0.0, "Hf": 0.04, "Rb": 0.01}, "lowest_empty_state_shares": {"O": 0.62, "Si": 0.32, "Hf": 0.0, "Rb": 0.06}, "threshold_shift_V": -2.163, "largest_force_left_eV_per_angstrom": 0.279, "dopants": {"Rb": {"effective_coordination_number": 5.27, "oxygen_bond_angstrom": 2.94, "share_of_its_oxygens_on_Si": 0.46, "share_of_its_oxygens_on_Hf": 0.62}}, "Si_O_Si_bridges": 45, "oxygens_on_one_Si": 6, "O_O_bonds": 0}, "structure_from_the_learned_potentials": {"cell_angstrom": [10.5, 10.5, 29.0], "elements": "O O O O O O O O O Si O O Si Si O Si Si Si O O O O O O O Si O O O O O Si O O O O O O O O O O Si Si Si O Si O O O Si O O O Si Si O O Si Si Si O Si O Si Si O O Si O Si Si O Hf O O Hf Hf Hf O O Hf Hf O O O O Hf O O O O Hf Hf Hf Hf Hf O O O O Hf Hf O O O Hf O Hf O O O Hf Hf O O Hf O O Hf O Hf O O O Hf Hf O O O O O O Hf O O O O O O O O O O Rb Rb O Rb O O Rb Rb Rb Rb Rb O", "tags": "011011101101010001010010001001110010000111001101111111010001000001001111211122121221111211221111112221122222122211212222221212211111221222121111111111111111", "positions_angstrom": [[2.528, 2.356, 7.588], [2.794, 7.877, 10.652], [9.433, 0.458, 10.338], [9.384, 2.866, 5.315], [3.06, 2.716, 11.854], [2.724, 5.073, 10.174], [9.225, 5.746, 11.891], [5.701, 1.542, 7.974], [4.74, 1.926, 10.177], [2.19, 6.649, 9.725], [9.777, 0.232, 5.585], [0.694, 6.495, 10.253], [1.121, 2.605, 8.362], [9.781, 4.186, 12.431], [4.651, 5.591, 5.046], [5.046, 5.304, 8.2], [5.757, 1.38, 6.361], [9.899, 9.579, 9.591], [10.267, 6.33, 7.401], [9.05, 2.804, 11.718], [6.161, 8.542, 7.703], [0.676, 4.146, 8.206], [9.296, 1.236, 15.49], [8.3, 8.687, 6.034], [2.06, 7.514, 8.186], [2.782, 2.344, 5.97], [2.796, 0.155, 10.958], [6.246, 7.569, 5.26], [6.214, 5.723, 7.168], [9.742, 4.156, 13.978], [1.027, 9.538, 9.588], [9.631, 6.569, 10.528], [2.756, 3.814, 5.282], [6.211, 10.37, 5.886], [7.398, 2.251, 9.826], [10.495, 1.789, 7.521], [9.468, 9.701, 8.04], [2.093, 6.323, 5.876], [4.251, 1.66, 5.748], [3.821, 9.345, 8.861], [1.468, 2.515, 9.927], [5.898, 9.099, 10.364], [6.706, 8.83, 6.206], [8.045, 3.649, 5.902], [2.598, 9.385, 9.959], [4.881, 0.49, 12.286], [3.29, 5.213, 5.864], [7.487, 9.946, 16.473], [0.837, 4.158, 11.846], [4.853, 6.761, 9.104], [3.856, 1.332, 11.351], [5.606, 4.088, 9.107], [7.368, 0.529, 11.805], [9.279, 8.178, 10.321], [1.117, 7.121, 6.915], [8.336, 1.528, 10.952], [1.428, 1.684, 5.321], [7.371, 4.934, 5.074], [9.78, 4.975, 8.167], [2.052, 3.688, 10.923], [6.162, 5.963, 5.563], [6.855, 2.518, 5.925], [9.676, 9.382, 6.469], [8.59, 4.231, 7.342], [10.389, 1.69, 5.889], [5.205, 8.451, 9.008], [3.717, 4.89, 7.394], [0.492, 8.458, 6.224], [9.03, 0.04, 16.463], [8.969, 5.54, 9.452], [5.909, 2.48, 9.248], [6.132, 9.915, 11.875], [3.53, 9.097, 23.954], [5.078, 6.889, 19.822], [0.321, 2.664, 19.532], [4.858, 5.79, 18.088], [1.781, 2.697, 23.524], [1.781, 7.946, 23.522], [3.584, 4.064, 18.87], [7.033, 6.656, 23.891], [6.592, 4.248, 16.279], [3.53, 5.282, 22.424], [5.281, 7.945, 23.523], [5.329, 0.562, 18.074], [3.387, 2.787, 20.405], [8.606, 8.567, 18.913], [6.005, 8.286, 18.845], [0.034, 0.032, 22.423], [3.333, 7.752, 19.421], [3.505, 5.44, 20.392], [0.029, 3.847, 23.948], [5.28, 9.412, 22.134], [3.467, 0.317, 17.123], [5.075, 1.55, 19.862], [7.051, 9.85, 18.461], [0.12, 9.276, 18.555], [6.954, 4.541, 18.1], [0.166, 7.936, 20.078], [0.032, 6.658, 23.89], [3.532, 1.407, 23.896], [1.782, 4.161, 22.132], [9.112, 1.754, 19.795], [3.13, 7.118, 17.189], [8.783, 9.416, 22.13], [1.783, 1.434, 21.942], [8.784, 6.687, 21.936], [8.781, 2.695, 23.517], [0.032, 9.099, 23.948], [1.879, 1.436, 19.764], [7.028, 3.845, 23.944], [5.278, 1.433, 21.936], [7.032, 1.406, 23.887], [8.892, 6.697, 19.742], [1.644, 6.604, 19.754], [5.281, 6.684, 21.939], [0.097, 0.183, 20.283], [5.279, 2.696, 23.518], [8.78, 4.164, 22.129], [8.786, 1.436, 21.934], [0.03, 5.281, 22.422], [1.784, 6.683, 21.939], [7.031, 0.029, 22.422], [3.842, 8.897, 16.672], [3.531, 3.848, 23.95], [3.581, 0.236, 20.303], [7.03, 5.281, 22.422], [3.531, 0.03, 22.428], [10.464, 5.446, 20.285], [9.078, 0.502, 18.133], [1.265, 7.674, 17.832], [6.991, 5.782, 20.198], [3.328, 0.99, 15.365], [1.784, 9.41, 22.13], [8.782, 7.948, 23.519], [7.02, 0.539, 20.186], [3.531, 6.656, 23.894], [0.031, 1.406, 23.894], [5.278, 4.162, 22.128], [3.018, 6.454, 15.412], [7.032, 9.097, 23.947], [8.129, 3.077, 18.787], [5.482, 3.336, 18.992], [1.701, 0.057, 18.186], [10.085, 9.318, 16.507], [6.253, 6.342, 11.747], [0.894, 1.493, 13.975], [2.979, 2.276, 18.018], [10.271, 3.565, 16.936], [2.152, 5.31, 18.149], [8.538, 5.854, 17.978], [3.898, 3.868, 15.332], [3.456, 8.88, 13.965], [10.387, 6.692, 15.568], [6.496, 7.371, 15.864], [6.725, 1.811, 14.923], [6.222, 8.79, 12.957]]}, "structure_after_r2SCAN": {"cell_angstrom": [10.5, 10.5, 29.0], "elements": "O O O O O O O O O Si O O Si Si O Si Si Si O O O O O O O Si O O O O O Si O O O O O O O O O O Si Si Si O Si O O O Si O O O Si Si O O Si Si Si O Si O Si Si O O Si O Si Si O Hf O O Hf Hf Hf O O Hf Hf O O O O Hf O O O O Hf Hf Hf Hf Hf O O O O Hf Hf O O O Hf O Hf O O O Hf Hf O O Hf O O Hf O Hf O O O Hf Hf O O O O O O Hf O O O O O O O O O O Rb Rb O Rb O O Rb Rb Rb Rb Rb O", "tags": "011011101101010001010010001001110010000111001101111111010001000001001111211122121221111211221111112221122222122211212222221212211111221222121111111111111111", "positions_angstrom": [[2.528, 2.356, 7.588], [2.781, 7.903, 10.634], [9.447, 0.455, 10.334], [9.384, 2.866, 5.315], [3.112, 2.744, 11.792], [2.699, 5.082, 10.172], [9.213, 5.742, 11.871], [5.701, 1.542, 7.974], [4.888, 1.916, 10.262], [2.176, 6.659, 9.742], [9.777, 0.232, 5.585], [0.672, 6.509, 10.237], [1.121, 2.605, 8.362], [9.75, 4.174, 12.377], [4.651, 5.591, 5.046], [5.046, 5.304, 8.2], [5.757, 1.38, 6.361], [9.906, 9.578, 9.593], [10.267, 6.33, 7.401], [9.046, 2.793, 11.654], [6.161, 8.542, 7.703], [0.676, 4.146, 8.206], [7.658, 1.786, 15.026], [8.3, 8.687, 6.034], [2.06, 7.514, 8.186], [2.782, 2.344, 5.97], [2.842, 0.199, 10.817], [6.246, 7.569, 5.26], [6.214, 5.723, 7.168], [9.654, 4.135, 13.915], [1.031, 9.545, 9.559], [9.605, 6.578, 10.522], [2.756, 3.814, 5.282], [6.211, 10.37, 5.886], [7.469, 2.259, 9.733], [10.495, 1.789, 7.521], [9.468, 9.701, 8.04], [2.093, 6.323, 5.876], [4.251, 1.66, 5.748], [3.818, 9.306, 8.784], [1.449, 2.516, 9.921], [5.845, 9.124, 10.345], [6.706, 8.83, 6.206], [8.045, 3.649, 5.902], [2.613, 9.387, 9.892], [4.833, 0.43, 12.313], [3.29, 5.213, 5.864], [5.961, 10.445, 16.046], [0.828, 4.152, 11.842], [4.836, 6.744, 9.083], [3.89, 1.327, 11.341], [5.605, 4.067, 9.067], [7.323, 0.508, 11.711], [9.286, 8.194, 10.315], [1.117, 7.121, 6.915], [8.318, 1.513, 10.909], [1.428, 1.684, 5.321], [7.371, 4.934, 5.074], [9.78, 4.975, 8.167], [2.047, 3.684, 10.92], [6.162, 5.963, 5.563], [6.855, 2.518, 5.925], [9.676, 9.382, 6.469], [8.59, 4.231, 7.342], [10.389, 1.69, 5.889], [5.202, 8.423, 9.018], [3.717, 4.89, 7.394], [0.492, 8.458, 6.224], [7.481, 0.567, 15.993], [8.971, 5.541, 9.435], [5.954, 2.481, 9.24], [6.108, 9.869, 11.879], [2.063, 9.541, 23.455], [3.614, 7.324, 19.352], [-1.142, 3.126, 19.077], [3.427, 6.265, 17.575], [0.314, 3.14, 23.024], [0.314, 8.389, 23.022], [2.134, 4.515, 18.341], [5.566, 7.1, 23.391], [5.315, 4.916, 15.683], [2.063, 5.725, 21.924], [3.814, 8.388, 23.023], [3.911, 1.044, 17.614], [1.935, 3.249, 19.881], [7.161, 9.007, 18.357], [4.575, 8.766, 18.497], [-1.433, 0.475, 21.924], [1.876, 8.192, 18.932], [2.038, 5.874, 19.879], [-1.438, 4.29, 23.448], [3.812, 9.855, 21.635], [2.076, 0.718, 16.729], [3.621, 2.04, 19.394], [5.603, 10.32, 18.058], [-1.348, 9.744, 18.037], [5.535, 5.014, 17.582], [-1.29, 8.406, 19.56], [-1.435, 7.101, 23.391], [2.065, 1.85, 23.397], [0.314, 4.604, 21.633], [7.65, 2.224, 19.324], [1.701, 7.563, 16.703], [7.316, 9.859, 21.631], [0.316, 1.878, 21.443], [7.317, 7.13, 21.437], [7.314, 3.138, 23.017], [-1.435, 9.542, 23.448], [0.406, 1.886, 19.27], [5.561, 4.289, 23.444], [3.81, 1.876, 21.437], [5.565, 1.849, 23.388], [7.436, 7.164, 19.27], [0.182, 7.061, 19.257], [3.814, 7.127, 21.439], [-1.368, 0.634, 19.762], [3.812, 3.139, 23.018], [7.313, 4.607, 21.63], [7.319, 1.879, 21.435], [-1.437, 5.724, 21.922], [0.316, 7.126, 21.439], [5.564, 0.473, 21.922], [2.522, 9.316, 16.297], [2.064, 4.292, 23.45], [2.13, 0.709, 19.767], [5.563, 5.724, 21.922], [2.064, 0.474, 21.928], [9.001, 5.914, 19.774], [7.6, 0.976, 17.658], [-0.179, 8.16, 17.305], [5.524, 6.192, 19.666], [2.134, 1.294, 14.924], [0.317, 9.853, 21.631], [7.315, 8.391, 23.019], [5.577, 1.03, 19.717], [2.064, 7.099, 23.394], [-1.436, 1.85, 23.394], [3.811, 4.606, 21.628], [1.51, 7.031, 14.886], [5.564, 9.54, 23.448], [6.659, 3.517, 18.264], [4.019, 3.777, 18.379], [0.229, 0.524, 17.653], [8.595, 9.885, 15.962], [6.081, 5.832, 12.889], [-0.514, 1.087, 13.987], [1.511, 2.732, 17.493], [8.904, 4.051, 16.538], [0.717, 5.779, 17.615], [7.11, 6.318, 17.506], [1.881, 4.284, 14.807], [2.707, 9.237, 13.646], [9.083, 7.223, 15.007], [5.34, 7.852, 15.695], [4.927, 2.269, 14.947], [6.246, 8.719, 12.924]]}, "run_times": ["melt and quench of 2 cells with the learned potential PET-MAD, 64 runs (156 atoms): 2,021 to 5,232 s each on 4 vCPUs (AMD EPYC, Intel Xeon).", "r²SCAN relaxation, 121 runs (156 atoms): 140 to 1,164 s each on 16 vCPUs (AMD EPYC, Intel Xeon).", "HSE06 single point, 4 runs (156 atoms): 389 to 1,005 s each on 16 vCPUs (AMD EPYC, Intel Xeon)."]}